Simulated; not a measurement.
{"formula": "CaCu2F8", "space_group": "I422", "property": "dielectric response", "method": {"name": "r²SCAN perturbation theory, at 0 K", "program": "dft", "known_error": "In our tests against measurements, in r²SCAN, electronic permittivities under 5, in transition metals' compounds, were typically 10% off (4 crystals), and static ones under 20 were 4% off (85, mostly measured at room temperature)."}, "notes": ["Our six compounds of Cu had electronic permittivities 15 to 38% too high.", "The indices and the reflectance, at normal incidence, hold well below the gap and above the vibrations, and the polarisability is by Clausius and Mossotti's relation. A single permittivity is a mean over directions, and the single index and the reflectance follow from the mean electronic permittivity. The principal indices are listed lowest first, and the birefringence is their spread.", "Tensors have x along a and y in the plane of a and b, and a Born tensor is that of the atom at its site's listed position, with a row for each direction of the field.", "The listed frequencies are harmonic, at Γ and transverse, with each degenerate set given once. Stability away from Γ wasn't calculated.", "The static permittivity is for a cell that keeps its shape, so it leaves out any part from a piezoelectric strain.", "The remaining notes are on the crystal's structure and ground state.", "In our tests on oxides and fluorides of Cu or Ag that is beyond divalent, the gap in r²SCAN was typically 45 to 65% narrower than HSE06's, which may itself be too wide."], "caution": "Some of these results are doubtful; see the notes after them.", "structure": {"cell": {"a": 5.328, "c": 10.213}, "sites": [["Ca", "2a", 0, 0, 0], ["Cu", "4d", 0, 0.5, 0.25], ["F", "16k", 0.1607, 0.327, 0.8698]], "relaxed_in": "r²SCAN", "starting_structure": "a calculated one from the Alexandria database"}, "values": {"static_permittivity": 5.08, "electronic_permittivity": 2.64, "ionic_permittivity": 2.44, "refractive_index": 1.62, "principal_refractive_indices": [1.598, 1.598, 1.676], "birefringence": 0.078, "reflectance_below_the_gap": 0.057, "electronic_polarisability_Å3_per_formula_unit": 12.2, "static_permittivity_tensor": [[5.0, 0, 0], [0, 5.0, 0], [0, 0, 5.24]], "electronic_permittivity_tensor": [[2.55, 0, 0], [0, 2.55, 0], [0, 0, 2.81]], "born_charges_e": [{"site": "Ca", "mean": 2.72, "tensor": [[2.47, 0, 0], [0, 2.47, 0], [0, 0, 3.22]]}, {"site": "Cu", "mean": 1.97, "tensor": [[2.01, 0.22, 0], [0.22, 2.01, 0], [0, 0, 1.9]]}, {"site": "F", "mean": -0.83, "tensor": [[-0.65, 0.19, -0.24], [0.06, -0.98, 0.52], [-0.14, 0.52, -0.88]]}], "infrared_active_frequencies_cm-1": [49, 131, 187, 192, 210, 264, 278, 298, 325, 524, 660, 664], "permittivity_that_each_adds": [0.0, 0.52, 0.05, 0.28, 0.3, 0.26, 0.14, 0.48, 0.12, 0.01, 0.15, 0.12], "other_optical_frequencies_cm-1": [45, 160, 201, 273, 310, 311, 314, 580, 585, 653], "highest_polar_longitudinal_frequency_cm-1": 709}, "ground_state": {"method": "r²SCAN", "program": "dft", "energy_above_hull_meV_per_atom": 75, "magnetic_order": "none"}, "notes_on_the_results": {"notes": ["Of the 2.44 that the ions add to the mean permittivity, 0.52 comes from the vibration at 131 cm⁻¹ (kinetic energy 60% Cu and 38% F), 0.48 from that at 298 cm⁻¹ (70% F and 22% Cu) and 0.30 from that at 210 cm⁻¹ (69% Ca, 21% Cu and 11% F). The polar vibrations' mean frequency, weighted by what each adds and taken over inverse squares, is 203 cm⁻¹.", "The lowest optical vibration's kinetic energy is 62% F and 38% Cu, and the highest one's 58% F and 42% Cu.", "The stiffness against its softest strain is too small, or too uncertain, to tell whether the structure is mechanically stable.", "The remaining notes are on the crystal's structure and ground state.", "The crystal's relaxation began in space group I222 with 11 atoms in the primitive cell, and ended within 0.03 Å of the higher symmetry of space group I422."]}, "run_times": {"this_property": ["r²SCAN DFPT Γ-point phonons, permittivity and Born charges with their ground state (11 atoms, 5×5×5 k-mesh, further k-points of its own for the field's response): 28 s on 16 vCPUs (AMD EPYC)."]}}